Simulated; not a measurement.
{"formula": "MnSbSe4", "space_group": "C2/m", "property": "magnetic ground state among collinear orders", "method": {"name": "r²SCAN+rVV10", "program": "dft", "known_error": "On metals of V to Ni other than oxides and halides in our tests, it told rightly whether a magnet has a net moment or is an antiferromagnet in 82 of 96, made strong magnets' net moments 14% too large on average, and gave moments to 13 of 22 that have no magnetic order. Its competing phases and elements may have used one too. Put on one zero, their energies agreed within 0.13 meV per atom in nine of ten, but about one magnetic run in fifty ended in another state."}, "notes": ["The moments are spins alone, and a site's is that within a sphere whose radius is about 0.4 of its atom's shortest bond.", "A label such as Se1 counts that element's sites, in the structure's order.", "The values with spin–orbit coupling rest on a further run, with no atom moved and the spins started along c. All the others leave it out.", "Without a U, r²SCAN+rVV10 can turn an insulating sulfide or selenide with moments into a metal, as r²SCAN did GaV₄S₈ in our tests, though most such metals had no gap in HSE06 either.", "r²SCAN+rVV10 can give a metal moments that are too large, or that the real one lacks, and can choose the wrong order."], "caution": "Some of these results are doubtful; see the notes after them.", "structure": {"cell": {"a": 12.089, "b": 3.7, "c": 6.517, "beta": 99.99}, "sites": [["Mn", "2a", 0, 0, 0], ["Sb", "2d", 0, 0.5, 0.5], ["Se", "4i", 0.129, 0, 0.3413], ["Se", "4i", 0.3804, 0, 0.1043]], "relaxed_in": "r²SCAN+rVV10", "starting_structure": "a calculated one from the Alexandria database"}, "values": {"magnetic_order": "antiferromagnetic", "kind_of_order_is_decided_in_this_method": false, "net_moment_μB_per_formula_unit": 0.0, "site_moments_μB": {"Mn": [3.16, -3.16], "Se1": [0.09, -0.09], "Se2": [0.13, -0.13]}, "with_spin_orbit": {"sizes_of_spin_moments_μB": {"Mn": 3.17}}, "without_it_on_the_same_k_points": {"sizes_of_spin_moments_μB": {"Mn": 3.17}}, "list_of_orders": [{"order": "the ground state's order (spins opposed in none of the Mn–Mn pairs at 3.71 Å, all at 6.32 Å and none at 6.51 Å)", "energy_meV_per_magnetic_atom": -0.3}, {"order": "parallel spins", "energy_meV_per_magnetic_atom": 0}, {"order": "spins opposed in none of the Mn–Mn pairs at 3.71 Å, none at 6.32 Å and half at 6.51 Å", "energy_meV_per_magnetic_atom": 21}, {"order": "spins opposed in half of the Mn–Mn pairs at 3.71 Å, 1/4 at 6.32 Å and none at 6.51 Å", "energy_meV_per_magnetic_atom": 41}, {"order": "spins opposed in all of the Mn–Mn pairs at 3.71 Å, half at 6.32 Å and none at 6.51 Å", "energy_meV_per_magnetic_atom": 65}]}, "ground_state": {"method": "r²SCAN+rVV10", "program": "dft", "energy_above_hull_meV_per_atom": 39}, "notes_on_the_results": {"notes": ["By their coarse meshes of k-points, the list's energies can be several meV off.", "The magnetic order is undecided, since the lowest states are too close to rank with confidence. One of them has a net moment of 2.5 μB per formula unit, and the values are for another. Spins are parallel out to 3.70 Å, and opposed in all of the Mn–Mn pairs at 6.32 Å and in none at 6.52 Å. The spins form alternating (100) layers, 6.0 Å apart.", "This is the lowest state found from 12 collinear starts. The list's distances and energies, per Mn, are from rougher runs with fewer k-points, on the structure relaxed from parallel spins. With the two compared states relaxed and with the full k-points, this state lies 0.5 meV per Mn below parallel spins. The list leaves out further states, from +47 up."]}}